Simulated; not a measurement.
{"formula": "NiO", "space_group": "Fm-3m", "property": "the gap and the moments in a hybrid functional", "method": {"name": "a hybrid functional, starting from the crystal as relaxed in r²SCAN+U (U = 2.4 eV on Ni)", "program": "dft", "settings": {"hybrid": "r2SCANh"}, "run_in": "r²SCANh", "as_run": ["The DFT code calculated the crystal as relaxed in r²SCAN+U, with no atom moved and in its magnetic order, in r²SCANh, which has 10% exact exchange at every range, with the rest of exchange and correlation from r²SCAN."], "in_general": "Bands and any moments are made self-consistent in the hybrid from the ground state's magnetic order, with atoms held and without spin–orbit coupling. The less a crystal screens, the more exact exchange it needs. In our tests against 125 nonmagnetic solids' measured gaps, HSE06 was mostly nearer where PBE0 gave under 5 eV, which averaged 0.5 too wide. PBE0 was nearer above. Beyond 6.5 eV both fell short. The DFT code gives the levels and the moments, and our own scripts find the band edges among them."}, "notes": ["The DFT code calculated the crystal as relaxed in r²SCAN+U, with no atom moved and in its magnetic order, in r²SCANh, which has 10% exact exchange at every range, with the rest of exchange and correlation from r²SCAN."], "values": {"band_gap_by_r²SCANh_in_eV": 4.01}, "structure": {"cell": {"a": 4.183}, "sites": [["Ni", "4a", 0, 0, 0], ["O", "4b", 0.5, 0.5, 0.5]], "relaxed_in": "r²SCAN+U (U = 2.4 eV on Ni)", "starting_structure": "a measured one from the Crystallography Open Database"}, "notes_on_the_results": {"notes": ["Band gap (r²SCANh): 4.01 eV, indirect. The least direct gap is 4.37 eV. That is in the zone of the magnetic cell, which is twice as large as the crystal's primitive cell and folds its bands. r²SCAN+U's own gap is 3.44 eV, and its least direct gap is 3.86 eV.", "Moments in r²SCANh: Ni 1.66 (1.66 before) μB, with a net moment of 0.00 μB per formula unit."]}, "run_times": {"this_calculation": ["r²SCANh single point with band energies (4 atoms, 196 k-points, bands at 6 k-points, spin-polarised): 47 s on 16 vCPUs (Intel Xeon)."]}}